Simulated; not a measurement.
{"formula": "BaLaON", "space_group": "Pmc2_1", "property": "spin–orbit splittings at the band edges", "method": {"name": "r²SCAN with spin–orbit coupling", "program": "dft", "known_error": "In our tests on 11 semiconductors with no atom heavier than tellurium, r²SCAN's split-off energies were typically 5% under the measured ones (in Carrier and Wei, arXiv:cond-mat/0403409), while its gaps are usually too narrow, and its spin splittings have had only one test against measurement (Sakano et al., arXiv:1205.3005)."}, "notes": ["The bands, and so the gap, were made self-consistent with spin–orbit coupling, with no atom moved.", "Coordinates of k are in the reciprocal axes of the conventional cell.", "The remaining notes are on the crystal's structure and ground state.", "The gap in r²SCAN is typically 20 to 30% too narrow, by our tests."], "values": {"r²SCAN_gap_without_the_coupling_eV": 1.12, "r²SCAN_gap_with_the_coupling_eV": 1.11, "valence_top_at": "near k = (0.5, 0.08, 0)", "conduction_bottom_at": "Γ", "valence_spin_splitting_meV": 11, "valence_spin_splitting_coefficient_α_eV_Å": 0.08, "conduction_spin_splitting_meV": 0, "conduction_spin_splitting_coefficient_α_eV_Å": "under 0.05"}, "structure": {"cell": {"a": 4.06, "b": 7.46, "c": 6.397}, "sites": [["Ba", "2a", 0, 0.161, 0], ["La", "2b", 0.5, 0.3432, 0.4904], ["O", "2b", 0.5, 0.3554, 0.1186], ["N", "2a", 0, 0.1962, 0.5776]], "relaxed_in": "r²SCAN", "starting_structure": "a calculated one from the Open Quantum Materials Database"}, "ground_state": {"method": "r²SCAN", "program": "dft", "energy_above_hull_meV_per_atom": 101, "magnetic_order": "none"}, "notes_on_the_results": {"notes": ["Without the coupling, neither edge is a threefold level that lies clear of the other bands, so no split-off energy is given.", "Spins at the valence edge: the band's two branches lie 11 meV apart. The edge lies 0.070 Å⁻¹ from the zone-boundary point k = (0.5, 0, 0), where time reversal makes them meet, and 1.5 meV higher than the band there. Near that point they part by 2αk, with a linear coefficient α of 0.08 eV Å along [0 1 0], 0.06 along [1 0 0], and next to nothing at right angles to both. The spins turn the opposite way to k as k goes round the point, in Dresselhaus's pattern. Their component along any one axis makes up at most 61% of their squared length, with each direction of k weighted by its splitting squared. Rashba's pattern makes up 1% of the spins' squared length, with the same weights.", "Spins at the conduction edge: the band's two branches lie within 1 meV of each other. Near Γ they have no splitting that is linear in k, or one with a coefficient under 0.05 eV Å. The fit gives about 0.009, which is too small to be resolved here."]}, "run_times": {"this_property": ["r²SCAN+SOC single point with band energies (8 atoms, 54 k-points, with a search for the band edges over many further k-points): 45 s on 16 vCPUs (Intel Xeon)."]}}